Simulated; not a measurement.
{"formula": "C5H6N3NaO7", "space_group": "P2_1/m", "property": "Bader charges", "method": {"name": "r²SCAN+rVV10, with Bader's analysis of the density", "program": "our DFT code", "known_error": "In our tests on over 100 crystals, our DFT code's and VASP's mean charges of an element differed by 0.01 e in the median, and by about 0.3 e at most, in perchlorates, where our DFT code's match a calculation with all the electrons."}, "notes": ["Sites are numbered by element in the order of the structure's list, and are given only where an element's atoms differ by 0.05 e or more.", "A Bader charge is not an oxidation state: in a salt it's usually smaller, and in an alloy it also counts how the atoms share the space.", "Our own script averages the atoms' charges, and gives any maximum of the density on a bond between two like atoms of a non-metal or metalloid to those atoms.", "The remaining notes are on the crystal's structure and ground state.", "The gap in r²SCAN+rVV10 is typically 20 to 30% too narrow, by our tests."], "values": {"mean_charges_e": {"Na": 0.9, "C": 0.55, "O": -0.83, "N": -0.23, "H": 0.47}, "charges_of_unlike_sites_e": {"C1": 1.06, "C2": 0.61, "C3": 0.25, "O1": -1.22, "O2": -0.5, "O3": -1.26, "O4": -0.52, "N1": -1.31, "N2": 0.32, "H1": 0.15, "H2": 0.63, "H3": 0.62}, "mean_basin_volumes_Å3": {"Na": 8.7, "C": 8.2, "O": 16.2, "N": 10.0, "H": 2.8}}, "structure": {"cell": {"a": 3.493, "b": 13.997, "c": 8.88, "beta": 103.92}, "sites": [["Na", "2e", 0.0243, 0.25, 0.3265], ["C", "2e", 0.3023, 0.25, 0.7515], ["C", "4f", 0.194, 0.1689, 0.9878], ["C", "4f", 0.2605, 0.1647, 0.8403], ["O", "2e", 0.3603, 0.25, 0.6191], ["O", "4f", 0.1902, 0.0017, 0.8471], ["O", "4f", 0.4271, 0.6428, 0.6109], ["O", "4f", 0.4175, 0.061, 0.662], ["N", "2e", 0.1612, 0.25, 0.0629], ["N", "4f", 0.2899, 0.0707, 0.7796], ["H", "4f", 0.1724, 0.1027, 0.0484], ["H", "4f", 0.4594, 0.6477, 0.5055], ["H", "4f", 0.419, 0.5748, 0.6311]], "relaxed_in": "r²SCAN+rVV10", "starting_structure": "a measured one from the Crystallography Open Database"}, "ground_state": {"method": "r²SCAN+rVV10", "program": "our DFT code", "energy_above_hull_meV_per_atom": 450, "magnetic_order": "none"}, "notes_on_the_results": {"notes": ["The remaining notes are on the crystal's structure and ground state.", "Its volume ends 8% smaller than in the measured structure from which it began. The calculation leaves out thermal and zero-point expansion."]}, "run_times": {"this_property": ["Our DFT code, r²SCAN+rVV10 single point with Bader charges (44 atoms, 96 k-points): 28 s on 16 vCPUs (AMD EPYC)."]}}